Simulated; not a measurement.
{"title": "The residual resistivity of Cu (fcc) with In on sites of Cu, 25.0 for each 100 of all its sites", "composition, at.%": {"Cu": 75.0, "In": 25.0}, "the perfect crystal": "Cu (fcc), Fm-3m (225)", "series": ["The residual resistivity of Cu (fcc) with In on sites of Cu", "The residual resistivity of Cu (fcc) with defects, about 25 for each 100 of all the crystal's sites", "The residual resistivity of metals with In on sites of the host, about 25 for each 100 of all the crystal's sites"], "method": "The Kubo–Greenwood formula, summed by our own script on the levels and velocities of plane-wave PAW DFT in VASP 6.6.1, in r²SCAN, PBEsol and LDA, all on structures that PBEsol relaxed at 400 eV on 2×2×2 k-points. Each method has one self-consistent run on each cell, on 8 other inequivalent k-points, at 400 eV, with a Gaussian smearing of 0.1 eV and the PBE PAW datasets Cu and In. The runs have no spin, and no moments were tried. A periodic cell conducts perfectly by itself, so each one's conductivity, as a mean over directions, was summed with an added scattering rate η of 0.1 to 0.5 eV (a Lorentzian's half width), and fitted to 1/(ρ + aη) + cη. The result is the cells' mean ρ, and the extrapolation is our own. The atoms are at rest, so it leaves out phonons, as well as grain boundaries, surfaces, spin–orbit coupling and localisation beyond the cell.", "structures found by": "Three supercells of different shapes each had 208 Cu sites. In each, 52 random Cu atoms were replaced by In. Each cell was shaken and relaxed on the learned potential PET-MAD, and PBEsol then relaxed its atoms and its cell. The disorder is frozen in, and wasn't annealed. We didn't calculate whether the crystal would hold so much, or would hold it in this form, so a real film may instead have other defects, clusters or a second phase.", "our tests": "We compared about 680 of our results with about 3 defects for each 100 sites, in PBEsol, with the dilute limit by another method and program, which they needn't match exactly. In hosts with ample carriers, about 530 defects with no spin gave a median of 0.99 times that limit, with four fifths between 0.78 and 1.22 times, and all between 0.3 and 2.5. Another 70 weak scatterers, whose limit is under 5 µΩ·cm, gave 0.8 to 2.3 times, and 34 that were run with spin 0.2 to 1.9. In semimetals and other hosts with few carriers, 46 gave 0.1 to 3.3 times. That leaves out the cases that we call unresolved and ten whose guests lay in another place, and no larger amount was compared. The functionals share these errors, so their spread is no bound on them.", "lab check": "This method narrowly passed its lab check on crystals. r²SCAN (or PBEsol, for three with moments) was off by a factor of 1.32 on average, where our limit for passing is 1.35, against the measured residual resistivities of 21 crystals with 2 to 26% of vacancies or solutes. It gave 0.6 to 1.3 times the measured value, but 3.5 times for one nitride whose perfect crystal is unstable. It put in the right order all ten pairs that differ only in amount, and whose measured values differ by over 20%. None had interstitials or exchanged atoms, and none was of NiAl, TiN, Ru, Mo, Rh or Ir.", "doubts": ["Some of these results are doubtful; see the notes after them."], "results": {"r²SCAN": {"the residual resistivity, in µΩ·cm": 22.9, "the same from each cell alone, µΩ·cm": [24.6, 20.1, 23.9], "the same from η of 0.2 to 0.6 eV, µΩ·cm": 24.2, "states at the Fermi level, per eV and atom": 0.29, "the perfect crystal's states there": 0.29}, "PBEsol": {"the residual resistivity, in µΩ·cm": 21.8, "the same from each cell alone, µΩ·cm": [23.4, 19.3, 22.6], "the same from η of 0.2 to 0.6 eV, µΩ·cm": 23.1, "states at the Fermi level, per eV and atom": 0.31, "the perfect crystal's states there": 0.31}, "LDA": {"the residual resistivity, in µΩ·cm": 21.4, "the same from each cell alone, µΩ·cm": [22.9, 19.1, 22.4], "the same from η of 0.2 to 0.6 eV, µΩ·cm": 22.7, "states at the Fermi level, per eV and atom": 0.31, "the perfect crystal's states there": 0.31}}, "the methods' range, as % of their mean": 7, "the resistivity over the number of defects for each 100 of all the sites, µΩ·cm": {"r²SCAN": 0.92, "PBEsol": 0.87, "LDA": 0.86}, "each element's rough share of the states at the Fermi level within the atoms' spheres, in r²SCAN, %": {"Cu": 69, "In": 31}, "the relaxed cells, in PBEsol": {"density, g/cm³": 8.94, "the perfect crystal's density, g/cm³": 9.37, "swelling over the perfect crystal with as many sites, % by volume (unsure by 0.5 points or more)": 25.9, "the largest principal strain of any cell against the perfect crystal, at equal volumes, % (unsure by up to 2 points)": 13.9, "rms move of the atoms from their sites, Å": 0.76, "shortest and typical distance from an atom of the first element to the nearest of the second, Å": {"In–In": [2.8, 2.96], "In–Cu": [2.48, 2.6], "Cu–Cu": [2.35, 2.45]}}, "the first cell": {"vectors, Å": [[3.776, -10.593, 10.748], [3.205, -8.023, -12.215], [11.528, 5.868, 0.198]], "atoms, Å": [["Cu", 14.66, -4.0, -9.87], ["Cu", 14.35, -5.79, -8.01], ["Cu", 13.55, -12.75, -3.35], ["Cu", 15.38, -10.93, -3.06], ["Cu", 13.54, -14.84, -1.51], ["Cu", 15.0, -12.8, -1.28], ["Cu", 16.87, -11.17, -0.95], ["Cu", 10.33, -6.28, -9.86], ["Cu", 11.18, -3.93, -10.26], ["Cu", 12.97, -2.25, -9.89], ["Cu", 5.31, -2.26, 4.2], ["Cu", 11.81, -6.16, -7.89], ["Cu", 12.73, -3.91, -8.05], ["Cu", 4.98, -4.51, 5.46], ["Cu", 12.08, -8.55, -5.23], ["Cu", 13.07, -6.11, -5.85], ["Cu", 14.47, -4.1, -6.17], ["Cu", 8.35, -13.55, -4.52], ["Cu", 10.38, -12.67, -3.52], ["Cu", 11.6, -10.55, -3.8], ["Cu", 13.56, -8.97, -3.17], ["Cu", 14.74, -5.87, -4.06], ["Cu", 8.8, -16.75, -1.37], ["Cu", 11.77, -13.25, -1.43], ["Cu", 13.23, -12.85, 0.5], ["Cu", 16.95, -9.22, 1.03], ["Cu", 4.96, -8.25, -9.98], ["Cu", 8.53, -4.45, -10.06], ["Cu", 4.78, -10.01, -8.14], ["Cu", 6.72, -8.25, -8.04], ["Cu", 8.59, -6.36, -8.02], ["Cu", 10.14, -4.42, -8.18], ["Cu", 11.0, -2.15, -7.89], ["Cu", 12.99, -0.47, -7.9], ["Cu", 16.06, -6.0, -6.24], ["Cu", 6.68, -10.13, -6.47], ["Cu", 8.46, -8.3, -6.21], ["Cu", 11.15, -3.95, -6.01], ["Cu", 12.85, -2.21, -6.14], ["Cu", 6.5, -12.06, -5.05], ["Cu", 9.78, -8.48, -3.92], ["Cu", 12.85, -4.14, -4.22], ["Cu", 6.92, -15.18, -1.11], ["Cu", 10.37, -11.25, -1.39], ["Cu", 11.28, -8.92, -1.95], ["Cu", 14.73, -6.52, -1.62], ["Cu", 3.27, -6.39, -10.03], ["Cu", 8.61, -15.04, 0.81], ["Cu", 10.56, -13.17, 0.78], ["Cu", 11.73, -10.95, 0.83], ["Cu", 13.14, -9.05, 1.35], ["Cu", 15.08, -7.53, 0.83], ["Cu", 8.46, -2.61, -8.09], ["Cu", 13.09, -10.87, 3.06], ["Cu", 15.11, -9.08, 2.93], ["Cu", 14.64, -2.3, -7.98], ["Cu", 4.91, -6.43, -8.14], ["Cu", 6.75, -4.42, -8.18], ["Cu", 4.9, -8.24, -6.35], ["Cu", 8.62, -4.46, -6.33], ["Cu", 9.41, -2.04, -5.86], ["Cu", 11.19, -0.3, -6.07], ["Cu", 4.91, -10.09, -4.81], ["Cu", 8.16, -6.33, -3.95], ["Cu", 11.23, -2.11, -4.22], ["Cu", 13.02, -0.39, -4.34], ["Cu", 5.33, -11.83, -2.96], ["Cu", 8.88, -9.3, -1.5], ["Cu", 12.92, -4.82, -1.46], ["Cu", 10.47, -8.82, 0.55], ["Cu", 7.06, -15.25, 2.7], ["Cu", 10.6, -11.35, 2.89], ["Cu", 11.49, -9.0, 3.09], ["Cu", 4.02, -10.77, 2.96], ["Cu", 11.53, -10.67, 5.12], ["Cu", 13.31, -8.89, 4.75], ["Cu", 3.24, -6.39, -6.3], ["Cu", 4.42, -4.16, -5.76], ["Cu", 14.6, -2.36, -4.42], ["Cu", 6.52, -4.24, -3.79], ["Cu", 7.48, -1.78, -3.54], ["Cu", 9.61, -0.22, -4.04], ["Cu", 11.3, 1.51, -4.34], ["Cu", 7.14, -2.97, -1.37], ["Cu", 11.58, 0.05, -2.37], ["Cu", 5.83, -10.57, 1.12], ["Cu", 8.55, -5.71, 0.66], ["Cu", 12.98, -3.04, 0.38], ["Cu", 7.09, -10.79, 3.14], ["Cu", 9.13, -9.42, 2.73], ["Cu", 12.79, -1.63, 2.44], ["Cu", 6.89, -12.51, 4.95], ["Cu", 8.95, -10.97, 4.76], ["Cu", 10.01, -8.67, 5.02], ["Cu", 11.65, -6.91, 4.74], ["Cu", 13.35, -4.95, 4.88], ["Cu", 11.83, -8.73, 6.74], ["Cu", 13.24, -6.8, 6.62], ["Cu", 13.14, 1.39, -6.12], ["Cu", 4.9, -2.09, -4.03], ["Cu", 9.83, -10.26, 6.97], ["Cu", 2.67, -5.85, -2.33], ["Cu", 5.49, -1.05, -1.82], ["Cu", 12.1, 4.28, -1.37], ["Cu", 3.5, -8.36, 1.54], ["Cu", 5.28, -6.57, 1.58], ["Cu", 6.48, -4.46, 0.77], ["Cu", 8.6, -3.15, 0.71], ["Cu", 10.16, 0.33, -0.32], ["Cu", 11.47, 2.29, 0.46], ["Cu", 5.57, -8.75, 2.79], ["Cu", 7.32, -6.14, 2.79], ["Cu", 9.13, -4.47, 2.94], ["Cu", 10.81, -1.91, 0.69], ["Cu", 5.45, -10.32, 4.97], ["Cu", 8.98, -6.3, 4.91], ["Cu", 10.77, -4.66, 5.18], ["Cu", 12.7, 0.2, 4.32], ["Cu", 5.53, -11.88, 6.94], ["Cu", 7.4, -10.45, 6.68], ["Cu", 8.53, -8.13, 6.9], ["Cu", 10.56, -6.53, 6.91], ["Cu", 12.23, -4.61, 7.21], ["Cu", 13.52, -2.39, 7.1], ["Cu", 10.27, -8.31, 8.68], ["Cu", 12.03, -6.58, 8.94], ["Cu", 13.69, -4.82, 9.37], ["Cu", 1.86, -3.75, -1.29], ["Cu", 3.09, -1.56, -1.83], ["Cu", 7.99, -9.51, 8.88], ["Cu", 8.39, 2.11, 0.04], ["Cu", 9.87, 4.12, 0.33], ["Cu", 3.29, -6.16, 2.97], ["Cu", 5.33, -4.44, 2.97], ["Cu", 7.26, -2.78, 2.74], ["Cu", 9.61, 2.42, 2.16], ["Cu", 5.39, -6.61, 4.29], ["Cu", 7.21, -4.52, 4.62], ["Cu", 9.84, -2.11, 2.89], ["Cu", 13.27, -8.15, -7.41], ["Cu", 7.02, -6.23, 6.43], ["Cu", 8.86, -4.65, 6.89], ["Cu", 13.83, -10.74, -4.96], ["Cu", 5.62, -10.05, 8.7], ["Cu", 6.44, -7.55, 8.66], ["Cu", 8.69, -6.49, 8.64], ["Cu", 1.88, -2.05, 0.52], ["Cu", 3.36, -0.15, 0.18], ["Cu", 11.12, -15.69, -1.57], ["Cu", 1.47, -3.82, 2.31], ["Cu", 3.49, -2.06, 2.44], ["Cu", 5.4, -0.3, 2.57], ["Cu", 3.11, -3.96, 4.1], ["Cu", 3.09, -6.1, 5.68], ["Cu", 6.85, -16.75, -3.09], ["Cu", 3.45, -8.05, -11.96], ["In", 14.99, -8.21, -5.24], ["In", 6.04, -14.33, -3.66], ["In", 10.56, -8.45, -7.94], ["In", 8.93, -2.67, 5.23], ["In", 9.16, -13.89, -1.49], ["In", 13.04, -10.9, -1.49], ["In", 15.53, -8.93, -1.36], ["In", 14.91, -10.93, 0.94], ["In", 6.75, -6.35, -10.03], ["In", 10.31, -6.43, -5.64], ["In", 9.5, -10.74, -5.44], ["In", 12.26, -6.63, -3.3], ["In", 8.03, -11.46, -2.84], ["In", 15.22, -3.9, -2.34], ["In", 6.59, -6.12, -6.14], ["In", 6.98, -8.69, -4.05], ["In", 9.33, -3.98, -3.79], ["In", 6.24, -9.58, -1.28], ["In", 9.61, -6.81, -1.68], ["In", 12.81, -2.29, -2.21], ["In", 6.11, -12.7, -0.53], ["In", 8.72, -11.05, 0.64], ["In", 12.51, -7.22, -0.28], ["In", 14.78, -4.89, 0.6], ["In", 8.56, -13.12, 2.73], ["In", 13.46, -6.83, 2.84], ["In", 15.47, -6.87, 5.12], ["In", 6.78, -2.63, -5.89], ["In", 4.68, -6.29, -3.92], ["In", 4.29, -7.26, -0.77], ["In", 6.9, -5.76, -1.54], ["In", 9.74, -2.04, -1.73], ["In", 7.49, -8.15, 0.96], ["In", 10.7, -4.51, -0.17], ["In", 12.87, -0.24, 0.13], ["In", 5.56, -12.98, 2.48], ["In", 10.08, -6.88, 2.5], ["In", 11.88, -4.23, 2.61], ["In", 14.91, -4.68, 7.17], ["In", 2.39, -3.76, -3.92], ["In", 4.61, -3.75, -1.87], ["In", 7.96, 0.18, -1.87], ["In", 10.35, 2.42, -2.03], ["In", 10.95, 0.28, 2.36], ["In", 7.4, -8.45, 4.58], ["In", 11.94, -2.32, 4.9], ["In", 3.62, -4.4, 0.93], ["In", 5.5, -2.04, 0.65], ["In", 5.86, 1.02, 0.2], ["In", 8.23, -0.55, 1.31], ["In", 3.29, -8.52, 4.23], ["In", 4.98, -8.04, 6.65]]}, "notes_on_the_results": {"doubts": ["In the relaxation up to 56% of a cell's atoms on sites moved by over 0.6 Å, so the lattice has partly rebuilt itself, and the name says only how it began.", "A cell changed its shape by 14%, which a film's surroundings might not allow."]}, "run_times": ["relaxations with the learned potential PET-MAD, and not DFT, 4 runs (208 atoms): 42 to 1,431 s each on 4 vCPUs (AMD EPYC).", "PBEsol relaxation, in VASP, 5 runs (208 atoms): 903 to 6,631 s each on 32 vCPUs (AMD EPYC, Intel Xeon).", "r²SCAN single point with optical matrix elements, in VASP, 6 runs (208 atoms): 2,275 to 5,810 s each on 32 vCPUs (AMD EPYC, Intel Xeon).", "PBEsol single point with optical matrix elements, in VASP, 6 runs (208 atoms): 2,118 to 3,498 s each on 32 vCPUs (AMD EPYC, Intel Xeon).", "LDA single point with optical matrix elements, in VASP, 6 runs (208 atoms): 2,284 to 3,598 s each on 32 vCPUs (AMD EPYC, Intel Xeon)."]}